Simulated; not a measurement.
{"formula": "CsNO3", "space_group": "P3_1", "property": "relaxed structure and ground state", "method": {"name": "MS2", "program": "VASP 6.6.1", "in_general": "The crystal is relaxed with density functional theory in VASP, a plane-wave PAW code, using MS2, a meta-GGA functional, with spin. DFT starts from a learned potential's guess (PET-MAD or PET-OMat) where that lies near the starting structure, and from the starting structure too where the guess goes far. A few collinear magnetic orders are tried wherever a moment survives, and the relaxation keeps the starting symmetry unless such an order lowers it. All this is at 0 K, for perfectly ordered crystals, without zero-point energy, spin–orbit coupling, a Hubbard U or long-range dispersion forces. VASP gives the energies, forces and stresses, and our own optimiser moves the atoms and the cell, with the stress corrected for the finite cutoff. In our tests, runs on one structure settled in states up to 0.17 eV per atom apart, and volumes were up to 8% too small."}, "structure": {"cell": {"a": 10.958, "c": 7.757}, "sites": [["Cs", "3a", 0.0985, 0.2202, 0], ["Cs", "3a", 0.1104, 0.5543, 0.348], ["Cs", "3a", 0.446, 0.2299, 0.3689], ["N", "3a", 0.0955, 0.8962, 0.1346], ["N", "3a", 0.1344, 0.5967, 0.8238], ["N", "3a", 0.4663, 0.2255, 0.8993], ["O", "3a", 0.0161, 0.2364, 0.4283], ["O", "3a", 0.0675, 0.8155, 0.2612], ["O", "3a", 0.0761, 0.4673, 0.7968], ["O", "3a", 0.0996, 0.6455, 0.9496], ["O", "3a", 0.1109, 0.1065, 0.3778], ["O", "3a", 0.2307, 0.6817, 0.7232], ["O", "3a", 0.4193, 0.3057, 0.9367], ["O", "3a", 0.4242, 0.148, 0.7686], ["O", "3a", 0.5583, 0.2226, -0.0045]], "relaxed_in": "MS2", "starting_structure": "a calculated one from the Materials Project", "before_relaxation": {"space_group": "P3_1", "cell": {"a": 10.846, "c": 7.681}, "sites": [["Cs", "3a", 0.099, 0.2217, 0], ["Cs", "3a", 0.1089, 0.5537, 0.3512], ["Cs", "3a", 0.4451, 0.2305, 0.3765], ["N", "3a", 0.0977, 0.8997, 0.1348], ["N", "3a", 0.136, 0.5983, 0.8257], ["N", "3a", 0.4677, 0.2278, 0.9083], ["O", "3a", 0.0091, 0.2324, 0.4275], ["O", "3a", 0.0718, 0.8179, 0.2624], ["O", "3a", 0.0745, 0.4668, 0.8003], ["O", "3a", 0.103, 0.6503, 0.9523], ["O", "3a", 0.1097, 0.1049, 0.3781], ["O", "3a", 0.2337, 0.6821, 0.7225], ["O", "3a", 0.4222, 0.3107, 0.9466], ["O", "3a", 0.4229, 0.1486, 0.7768], ["O", "3a", 0.561, 0.224, 0.0044]]}}, "values": {"volume_Å3_per_atom": 17.93, "density_g_per_cm3": 3.61, "formation_energy_eV_per_atom": -0.995, "band_gap_eV": 3.9, "least_direct_gap_eV": 3.91, "magnetic_order": "none"}, "notes_on_the_results": {"notes": ["Relaxed CsNO₃: space group P3_1, 45 atoms in the primitive cell, 17.93 Å³ per atom, 3.61 g/cm³", "Neighbours: Cs1 and Cs3 have 12 O at 3.15 to 3.62 Å [more O from 4.20 Å]. Cs2 has 11 O at 3.16 to 3.58 Å [1 more O at 3.77 Å]. N1, N2 and N3 have 3 O at 1.25 to 1.27 Å. O1, O2, O4, O5, O6, O7, O8 and O9 have 1 N at 1.25 to 1.27 Å and 4 Cs at 3.15 to 3.62 Å. O3 has 1 N at 1.25 Å and 3 Cs (1 at 3.18, 1 at 3.25 and 1 at 3.58 Å). The shortest Cs–N distance is 3.62 Å.", "Formation energy: −0.995 eV per atom, from bcc Cs (space group Im-3m), N₂ molecules and O₂ molecules.", "Magnetism: no moments survive from a start with parallel spins.", "Band gap (MS2): 3.90 eV, indirect, from Γ to L. The least direct gap is 3.91 eV, at L."]}, "run_times": {"this_calculation": ["The learned potential PET-MAD, first guess at the structure, which DFT may not use (45 atoms): 22 s on 4 vCPUs (Intel Xeon).", "VASP, MS2 single point, 2 runs (45 atoms): 7.8 min (9 k-points, spin-polarised, light settings) and 12 min (36 k-points) on 16 vCPUs (AMD EPYC).", "The learned potential PET-OMat, finite-difference Hessian to precondition DFT's relaxation (45 atoms): 25 s on 4 vCPUs (AMD EPYC).", "VASP, MS2 relaxation (45 atoms, 9 k-points, 4 steps): 13 min on 16 vCPUs (AMD EPYC).", "VASP, MS2 single point with band energies (45 atoms, 12 k-points, bands at 30 k-points): 27 min on 16 vCPUs (AMD EPYC).", "Together these used 16 vCPU-hours."]}}